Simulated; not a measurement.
{"formula": "BaEuMnS3", "space_group": "Cmcm", "property": "Mössbauer parameters", "of": {"nucleus": "151Eu"}, "method": {"name": "r²SCAN+rVV10", "program": "dft", "known_error": "In our tests its isomer shifts missed 26 measured ones by 1.3 mm/s on average, of a range of 14."}, "notes": ["The parameters are for atoms at rest. Velocities are for the γ ray of 21.54 keV. The coupling is eQVzz, for the ground level's tabulated quadrupole moment Q of +903 mb (Stone, IAEA, INDC(NDS)-0833, 2021).", "The isomer shift is against EuF₃, from the density at the nucleus by a straight line that is fitted to the measured shifts of 26 sites. It spreads the shifts of Eu(II) about half as widely again as they are measured. For Eu(III) it has held only in oxides and a fluoride. Beside Cl and Br, r²SCAN left that ion partly divalent, and its shift 4 mm/s too low. We haven't compared this nucleus's calculated couplings with measured ones.", "Spin–orbit coupling is left out, which can move the gradients at and beside Eu. In our tests it moved some heavy elements' by next to nothing, and Bi's in Bi₂Se₃ by over half.", "The gradients are those of the magnetic state, whose order, uneven filling of the orbitals or slight distortion can give a site a gradient or an asymmetry that the structure's symmetry forbids.", "In a metal, Eu that is really trivalent or of intermediate valence can come out too nearly divalent, with a shift that is several mm/s too low.", "The remaining notes are on the crystal's structure and ground state.", "r²SCAN can make the volume of a compound of divalent Eu 5% too small.", "r²SCAN+rVV10 can give a metal moments that are too large, or that the real one lacks, and can choose the wrong order."], "caution": "The crystal's structure or ground state is in some doubt; see the notes after the results.", "values": {"sites": {"Eu": {"isomer_shift_mm_per_s": -9.3, "quadrupole_coupling_mm_per_s": 3.63, "Vzz_1e21_V_per_m2": 2.89, "asymmetry": 0.21, "Vzz_axis": "at 52° to its shortest bond (to S)"}}}, "structure": {"cell": {"a": 4.15, "b": 13.636, "c": 10.823}, "sites": [["Ba", "4c", 0, 0.2552, 0.25], ["Eu", "4a", 0, 0, 0], ["Mn", "4c", 0, 0.5326, 0.25], ["S", "4c", 0, 0.9329, 0.25], ["S", "8f", 0, 0.3637, 0.5755]], "relaxed_in": "r²SCAN+rVV10", "starting_structure": "a calculated one from the Open Quantum Materials Database"}, "ground_state": {"method": "r²SCAN+rVV10", "program": "dft", "energy_above_hull_meV_per_atom": 50, "magnetic_order": "ferrimagnetic", "kind_of_order_is_decided_in_this_method": false}, "notes_on_the_results": {"notes": ["No hyperfine field is given, since in our tests at Eu and Gd its contact part was 3 to 8 times the whole measured field.", "The remaining notes are on the crystal's structure and ground state.", "The magnetic order is undecided, since the lowest states are too close to rank with confidence.", "r²SCAN puts europium's filled 4f states too high, which often closes a gap, and then makes its magnetic order unreliable. In that functional the crystal's electrons nearly fill whole bands, so the real one may well be a semiconductor."]}, "run_times": {"this_property": ["r²SCAN+rVV10 single point with electric field gradients, 2 runs (12 atoms, spin-polarised): 25 s (288 k-points) and 2.5 min (600 k-points) on 16 vCPUs."]}}